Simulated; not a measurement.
{"formula": "ZrMnAu6", "space_group": "C2/m", "property": "plasma frequency and Fermi velocity", "method": {"name": "r²SCAN", "program": "The DFT code and BoltzTraP2 26.3.1", "known_error": "In our tests on 28 metals, its plasma frequencies missed the measured ones by 13% in the median and were mostly too high, most of all in the magnets Fe and FeSn, at 1.7 and 2.6 times the measured."}, "notes": ["BoltzTraP2 interpolated the bands from 1130 irreducible k-points. The sums over the Fermi surface are at 300 K, without spin–orbit coupling. The plasma frequency is Drude's, unscreened. All electrons are taken to have one mean free path λ, which isn't calculated. Correlations that make electrons heavier are left out.", "These are the figures of the magnetic order that is given, and can change much with that order.", "The remaining notes are on the crystal's structure and ground state.", "r²SCAN can give a metal moments that are too large, or that the real one lacks, and can choose the wrong order."], "structure": {"cell": {"a": 9.07, "b": 4.198, "c": 8.406, "beta": 117.9}, "sites": [["Zr", "2a", 0, 0, 0], ["Mn", "2c", 0, 0, 0.5], ["Au", "4i", 0.2478, 0, 0.8708], ["Au", "4i", 0.252, 0, 0.3789], ["Au", "4i", 0.5, 0, 0.2502]], "relaxed_in": "r²SCAN", "starting_structure": "a calculated one from the Alexandria database"}, "values": {"plasma_frequency_eV": 4.34, "rms_fermi_velocity_1e5_m_per_s": 5.97, "resistivity_times_mean_free_path_1e-16_ohm_m2": 16.6, "lowest_plasma_frequency_eV": 3.79, "highest_plasma_frequency_eV": 4.84, "resistivity_times_mean_free_path_along_best_axis_1e-16_ohm_m2": 13.3, "resistivity_times_mean_free_path_along_worst_axis_1e-16_ohm_m2": 21.1, "spin_polarisation_of_current_percent": 8}, "ground_state": {"method": "r²SCAN", "program": "dft", "energy_above_hull_meV_per_atom": 47, "magnetic_order": "ferromagnetic"}, "notes_on_the_results": {"notes": ["The plasma frequency is 4.84 eV along b, 4.32 at 19° from a and 3.79 at 19° from the normal to the ab plane, with a root mean square of 4.34.", "The resistivity times λ is 13.3 × 10⁻¹⁶ Ω m² along b, 17.2 at 9° from [10−1] and 21.1 at 14° from [101], with a harmonic mean of 16.6.", "The mean plasma frequency is 3.19 eV for the majority spin and 2.94 eV for the minority spin, which add in squares. In these sums the two spins have 0.17 and 0.19 states per eV and atom, with root-mean-square velocities of 6.44 and 5.53 × 10⁵ m/s. With one relaxation time, the current's spin polarisation is 8%, in favour of the majority spin."]}, "run_times": {"this_property": ["r²SCAN single point with band energies, 7 runs (8 atoms, 768 k-points, spin-polarised): from 28 s (bands at 148 k-points) to 40 s (bands at 320 k-points) on 16 vCPUs (AMD EPYC), summing to 4.0 min.", "BoltzTraP2, band interpolation and Boltzmann transport, 3 runs (8 atoms, 11 bands): from 10 s (148 irreducible k-points) to 16 s (1,130 irreducible k-points) on 4 vCPUs (AMD EPYC), summing to 39 s.", "Together these used 66 vCPU-minutes."]}}